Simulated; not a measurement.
{"material": "Cu(111) on TiO₂(100) (rutile structure)", "family": "metal films on oxides and halides", "design": {"metal": "Cu(111)", "substrate": "TiO2(100)"}, "interface": "Cu(111) on TiO₂(100) (rutile structure)", "metal_structure": "fcc", "model": "A clean film on a clean face, at 0 K. It is strained to a common cell with at least six of its atoms to a layer, and never to a smaller one or a multiple of that, even where the two lattices match, so it usually meets the face at many different sites. The work of adhesion is the work to part them, or twice the metal's surface energy if that is less. The contact angle follows from it by the Young–Dupré equation.", "method": "r²SCAN+rVV10 with PAW, in the DFT code. The film was then moved to a slab of eight layers, relaxed beforehand in the face's smallest cell. The work to part, the DFT structure and the distances are on those eight layers, and the ceramic's surface energy is on four. Each material's crystal, the ceramic's surface energy, the metal's and an insulator's band edges were calculated once beforehand, and aren't among this design's timed runs. The crystals and edges are from the DFT code, and a surface energy whose method isn't given above is from the DFT code.", "check_against_measurements": {"summary": "The work of adhesion was compared with published wetting, mostly read at second hand (Harding 1970, Ogino 1973, Li 1992, Gladkikh 2015, and others). Nearly all is of liquid drops, whose works were divided by 0.78, the median ratio of the liquids' measured tensions to the calculated surface energies. On 46 pairs, changes were 0.73 J/m² off, against 0.84 for predicting none, but changes of substrate alone were no better than predicting none, and Fe, Co and Ni on silica came out about 1 J/m² too low. So the least change is supported only for a change of metal. A single contact angle, fitted to all pairs, does better, at 0.60. Pairs that reacted in the laboratory were left out, though some are allowed here, such as Ti on MgO. The angle was not scored, and the height and the barrier are unchecked. Three pairs that were found later, on Y₂O₃ and BaTiO₃, were missed by 0.4 to 0.6 J/m², and leave those figures nearly as they are. Only 16 of the listed crystals were compared, so the rest are unchecked, as are films of Sb, Bi and compounds.", "properties": {"work of adhesion": {"bar": "missed, with an error in a change of 0.73 J/m² where at most 0.45 was allowed, and 73% of signs right where 80% were needed", "least_change_taken_as_resolved": "0.8 J/m²"}}, "failed": {"a work of adhesion's change between two substrates": "an error in a change of 0.68 J/m², against a bar of 0.45 and 0.60 for predicting no change"}}, "warnings": ["There is no Hubbard U, and no spin unless the metal is a magnet, so electrons that pass to the oxide's cations are poorly described."], "caution": "Some of these results are doubtful; see the notes after them.", "work_of_adhesion_J_per_m2": 0.77, "work_to_part_J_per_m2": 0.77, "work_to_part_before_sides_relax_J_per_m2": null, "work_to_part_by_PET_MAD_J_per_m2": null, "given_back_as_sides_relax_J_per_m2": null, "contact_angle_degrees": 126, "metal_surface_energy_J_per_m2": 1.85, "ceramic_surface_energy_mean_of_both_faces_J_per_m2": 1.16, "first_layer_above_highest_ceramic_atom_angstrom": 1.86, "first_layer_to_nearest_ceramic_atom": {"Cu–O": {"least_angstrom": 1.96, "mean_angstrom": 2.45, "film_atoms": 15, "film_atoms_near_the_least": 7, "near_means_within_angstrom": 0.35}, "Cu–Ti": {"least_angstrom": 3.06, "mean_angstrom": 3.38, "film_atoms": 15, "film_atoms_near_the_least": 10, "near_means_within_angstrom": 0.35}}, "in_the_top_angstrom_of_a_cell_of_the_bare_face": "1 O and 1 Ti", "area_angstrom2": 81.2, "film_principal_strains": [0.0065, -0.0207], "angle_as_laid_between_film_shortest_in_plane_bond_and_face_shortest_repeat_degrees": 21.2, "k_mesh": [4, 3, 1], "electron_barrier_with_HSE06_edges_eV": null, "ceramic_HSE06_gap_on_its_mesh_eV": 3.39, "barrier_range_over_the_middle_atoms_eV": null, "barrier_definition": "The bulk's HSE06 conduction edge, lined up on the electrostatic potential at the slab's middle atoms, less the slab's r²SCAN+rVV10 Fermi level. The range is the span of those atoms' line-ups. That span is between single sites of a thin, relaxed slab, and isn't the mean's error. In 173 test designs the innermost atoms alone moved the mean by at most about 0.25 eV.", "bulk_HSE06_and_r2SCAN_edges_seconds_on_16_CPUs": 7, "structure_relaxed_by_PET_MAD": {"cell_angstrom": [[-4.583, 5.904, 0.0], [-9.167, -5.904, 0.0], [0.0, 0.0, 27.956]], "elements": ["O", "O", "O", "O", "O", "O", "Ti", "Ti", "Ti", "Ti", "Ti", "Ti", "O", "O", "O", "O", "O", "O", "O", "O", "O", "O", "O", "O", "Ti", "Ti", "Ti", "Ti", "Ti", "Ti", "O", "O", "O", "O", "O", "O", "O", "O", "O", "O", "O", "O", "Ti", "Ti", "Ti", "Ti", "Ti", "Ti", "O", "O", "O", "O", "O", "O", "O", "O", "O", "O", "O", "O", "Ti", "Ti", "Ti", "Ti", "Ti", "Ti", "O", "O", "O", "O", "O", "O", "Cu", "Cu", "Cu", "Cu", "Cu", "Cu", "Cu", "Cu", "Cu", "Cu", "Cu", "Cu", "Cu", "Cu", "Cu", "Cu", "Cu", "Cu", "Cu", "Cu", "Cu", "Cu", "Cu", "Cu", "Cu", "Cu", "Cu", "Cu", "Cu", "Cu", "Cu", "Cu", "Cu", "Cu", "Cu", "Cu", "Cu", "Cu", "Cu", "Cu", "Cu", "Cu", "Cu", "Cu", "Cu", "Cu", "Cu", "Cu", "Cu", "Cu", "Cu", "Cu", "Cu", "Cu", "Cu", "Cu", "Cu", "Cu", "Cu", "Cu"], "positions_angstrom": [[-7.551, -2.952, 5.5], [-2.968, 2.952, 5.5], [-2.968, 0.0, 5.5], [-7.551, -0.0, 5.5], [-12.134, 0.0, 5.5], [-7.551, 2.952, 5.5], [-7.053, -1.476, 6.474], [-11.637, -1.476, 6.474], [-2.47, 1.476, 6.474], [-7.053, 1.476, 6.474], [-7.053, -4.427, 6.474], [-2.47, -1.476, 6.474], [-5.864, -2.952, 7.274], [-10.448, -2.952, 7.274], [-1.281, -0.001, 7.274], [-5.864, -0.001, 7.274], [-10.448, -0.001, 7.274], [-5.864, 2.951, 7.274], [-8.244, -1.476, 7.854], [-3.66, 4.428, 7.854], [-3.66, 1.476, 7.854], [-8.244, 1.476, 7.854], [-8.244, -4.428, 7.854], [-3.66, -1.476, 7.854], [-4.718, -2.951, 8.718], [-9.301, -2.951, 8.718], [-0.134, 0.001, 8.718], [-4.718, 0.001, 8.718], [-9.301, 0.001, 8.718], [-4.718, 2.953, 8.718], [-5.48, -1.476, 9.639], [-10.064, -1.476, 9.639], [-10.064, -4.428, 9.639], [-5.48, 1.476, 9.639], [-10.064, 1.476, 9.639], [-5.48, 4.428, 9.639], [-7.769, -2.954, 10.227], [-3.193, 2.953, 10.217], [-3.189, -0.004, 10.217], [-7.769, -0.005, 10.221], [-12.356, 0.003, 10.219], [-7.768, 2.952, 10.215], [-6.943, -1.473, 11.051], [-11.536, -1.47, 11.048], [-2.37, 1.48, 11.047], [-6.947, 1.481, 11.049], [-6.947, -4.428, 11.06], [-2.362, -1.473, 11.049], [-5.879, -2.959, 11.969], [-10.464, -2.954, 11.926], [-1.302, 0.0, 11.954], [-5.876, 0.004, 11.954], [-10.461, 0.007, 11.943], [-5.876, 2.949, 11.949], [-8.077, -1.478, 12.591], [-3.512, 4.433, 12.591], [-3.504, 1.477, 12.59], [-8.084, 1.484, 12.581], [-8.096, -4.443, 12.602], [-3.504, -1.483, 12.588], [-4.649, -2.954, 13.291], [-9.25, -2.956, 13.262], [-0.095, 0.0, 13.3], [-4.653, -0.003, 13.282], [-9.234, -0.008, 13.274], [-4.652, 2.956, 13.279], [-5.241, -1.463, 14.347], [-9.875, -1.479, 14.278], [-9.876, -4.407, 14.346], [-5.237, 1.478, 14.381], [-9.781, 1.46, 14.382], [-5.269, 4.414, 14.344], [-13.819, 0.082, 16.364], [-16.337, -0.32, 16.353], [-7.999, 3.218, 16.377], [-10.521, 2.81, 16.331], [-12.915, 2.442, 16.36], [-15.376, 1.993, 16.173], [-17.817, 1.647, 16.207], [-9.575, 5.11, 16.264], [-12.037, 4.814, 16.318], [-14.456, 4.411, 16.25], [-12.299, -1.91, 16.329], [-14.762, -2.206, 16.25], [-11.08, 7.169, 16.17], [-8.939, 0.914, 16.232], [-11.433, 0.461, 16.336], [-12.482, -0.474, 18.367], [-14.938, -0.865, 18.367], [-6.653, 2.678, 18.32], [-9.135, 2.283, 18.361], [-11.572, 1.894, 18.372], [-14.036, 1.5, 18.364], [-16.467, 1.135, 18.301], [-8.225, 4.654, 18.369], [-10.66, 4.26, 18.352], [-13.112, 3.87, 18.35], [-15.528, 3.456, 18.306], [-13.416, -2.842, 18.32], [-9.738, 6.6, 18.292], [-12.176, 6.257, 18.283], [-10.027, -0.079, 18.323], [-11.134, -1.013, 20.4], [-13.578, -1.406, 20.4], [-5.328, 2.136, 20.4], [-7.772, 1.742, 20.4], [-10.217, 1.349, 20.4], [-12.661, 0.955, 20.4], [-15.106, 0.562, 20.4], [-6.856, 4.104, 20.4], [-9.3, 3.71, 20.4], [-11.745, 3.317, 20.4], [-14.189, 2.923, 20.4], [-16.634, 2.53, 20.4], [-8.384, 6.072, 20.4], [-10.828, 5.678, 20.4], [-13.272, 5.284, 20.4], [-13.782, 0.037, 22.456], [-16.226, -0.357, 22.456], [-7.976, 3.185, 22.456], [-10.421, 2.792, 22.456], [-12.865, 2.398, 22.456], [-15.31, 2.005, 22.456], [-17.754, 1.611, 22.456], [-9.504, 5.153, 22.456], [-11.948, 4.76, 22.456], [-14.393, 4.366, 22.456], [-12.254, -1.931, 22.456], [-14.698, -2.325, 22.456], [-11.032, 7.121, 22.456], [-8.893, 0.824, 22.456], [-11.337, 0.43, 22.456]]}, "structure_relaxed_by_DFT": {"cell_angstrom": [[-4.583, 5.904, 0.0], [-9.167, -5.904, 0.0], [0.0, 0.0, 37.12]], "elements": ["O", "O", "O", "O", "O", "O", "Ti", "Ti", "Ti", "Ti", "Ti", "Ti", "O", "O", "O", "O", "O", "O", "O", "O", "O", "O", "O", "O", "Ti", "Ti", "Ti", "Ti", "Ti", "Ti", "O", "O", "O", "O", "O", "O", "O", "O", "O", "O", "O", "O", "Ti", "Ti", "Ti", "Ti", "Ti", "Ti", "O", "O", "O", "O", "O", "O", "O", "O", "O", "O", "O", "O", "Ti", "Ti", "Ti", "Ti", "Ti", "Ti", "O", "O", "O", "O", "O", "O", "O", "O", "O", "O", "O", "O", "Ti", "Ti", "Ti", "Ti", "Ti", "Ti", "O", "O", "O", "O", "O", "O", "O", "O", "O", "O", "O", "O", "Ti", "Ti", "Ti", "Ti", "Ti", "Ti", "O", "O", "O", "O", "O", "O", "O", "O", "O", "O", "O", "O", "Ti", "Ti", "Ti", "Ti", "Ti", "Ti", "O", "O", "O", "O", "O", "O", "O", "O", "O", "O", "O", "O", "Ti", "Ti", "Ti", "Ti", "Ti", "Ti", "O", "O", "O", "O", "O", "O", "Cu", "Cu", "Cu", "Cu", "Cu", "Cu", "Cu", "Cu", "Cu", "Cu", "Cu", "Cu", "Cu", "Cu", "Cu", "Cu", "Cu", "Cu", "Cu", "Cu", "Cu", "Cu", "Cu", "Cu", "Cu", "Cu", "Cu", "Cu", "Cu", "Cu", "Cu", "Cu", "Cu", "Cu", "Cu", "Cu", "Cu", "Cu", "Cu", "Cu", "Cu", "Cu", "Cu", "Cu", "Cu", "Cu", "Cu", "Cu", "Cu", "Cu", "Cu", "Cu", "Cu", "Cu", "Cu", "Cu", "Cu", "Cu", "Cu", "Cu"], "positions_angstrom": [[-7.593, -3.011, 5.545], [-12.176, -3.011, 5.545], [-3.01, -0.059, 5.545], [-7.593, -0.059, 5.545], [-12.177, -0.059, 5.545], [-7.593, 2.892, 5.544], [-7.088, -1.535, 6.516], [-11.672, -1.535, 6.516], [-2.505, 1.417, 6.516], [-7.088, 1.416, 6.516], [-11.672, 1.416, 6.516], [-7.088, 4.368, 6.516], [-5.892, -3.011, 7.298], [-10.475, -3.011, 7.299], [-1.308, -0.059, 7.299], [-5.892, -0.059, 7.299], [-10.475, -0.059, 7.298], [-5.892, 2.893, 7.298], [-8.334, -1.531, 17.118], [-12.916, -1.533, 17.113], [-3.749, 1.418, 17.114], [-8.334, 1.418, 17.118], [-12.914, 1.422, 17.116], [-8.336, 4.37, 17.113], [-4.713, -3.012, 17.928], [-9.29, -3.008, 17.924], [-0.124, -0.054, 17.92], [-4.709, -0.057, 17.923], [-9.298, -0.053, 17.928], [-4.708, 2.893, 17.921], [-5.568, -1.533, 18.895], [-10.158, -1.531, 18.885], [-0.988, 1.42, 18.879], [-5.568, 1.417, 18.882], [-10.156, 1.423, 18.888], [-5.567, 4.372, 18.882], [-7.866, -3.002, 19.454], [-12.452, -3.003, 19.441], [-3.279, -0.06, 19.436], [-7.864, -0.063, 19.449], [-12.451, -0.054, 19.444], [-7.858, 2.897, 19.435], [-6.971, -1.532, 20.24], [-11.56, -1.529, 20.231], [-2.397, 1.421, 20.228], [-6.979, 1.421, 20.233], [-11.57, 1.417, 20.25], [-6.969, 4.372, 20.223], [-5.963, -3.012, 21.201], [-10.542, -3.011, 21.158], [-1.377, -0.053, 21.17], [-5.959, -0.05, 21.19], [-10.541, -0.044, 21.169], [-5.953, 2.888, 21.17], [-8.155, -1.532, 21.814], [-12.748, -1.527, 21.806], [-3.578, 1.42, 21.786], [-8.164, 1.436, 21.779], [-12.758, 1.412, 21.802], [-8.159, 4.368, 21.784], [-4.69, -3.006, 22.479], [-9.306, -3.004, 22.474], [-0.142, -0.055, 22.49], [-4.688, -0.055, 22.472], [-9.288, -0.064, 22.475], [-4.7, 2.91, 22.469], [-5.268, -1.517, 23.567], [-9.981, -1.526, 23.47], [-0.751, 1.43, 23.566], [-5.251, 1.422, 23.607], [-9.823, 1.414, 23.601], [-5.367, 4.359, 23.518], [-8.342, -1.534, 12.497], [-12.925, -1.534, 12.497], [-3.759, 1.418, 12.497], [-8.342, 1.418, 12.497], [-12.925, 1.418, 12.497], [-8.342, 4.37, 12.497], [-4.713, -3.008, 13.352], [-9.296, -3.01, 13.352], [-0.129, -0.06, 13.353], [-4.714, -0.058, 13.354], [-9.295, -0.058, 13.352], [-4.714, 2.894, 13.354], [-5.586, -1.534, 14.277], [-10.168, -1.533, 14.276], [-1.001, 1.418, 14.276], [-5.586, 1.418, 14.277], [-10.168, 1.418, 14.276], [-5.586, 4.37, 14.276], [-7.878, -3.009, 14.804], [-12.46, -3.009, 14.804], [-3.294, -0.057, 14.803], [-7.878, -0.057, 14.804], [-12.46, -0.057, 14.804], [-7.878, 2.894, 14.804], [-6.987, -1.533, 15.652], [-11.568, -1.533, 15.649], [-2.4, 1.419, 15.646], [-6.988, 1.419, 15.649], [-11.567, 1.419, 15.645], [-6.989, 4.37, 15.651], [-6.05, -3.008, 16.58], [-10.631, -3.008, 16.578], [-1.465, -0.058, 16.577], [-6.051, -0.058, 16.58], [-10.633, -0.056, 16.58], [-6.05, 2.895, 16.578], [-8.278, -1.535, 7.904], [-12.862, -1.535, 7.904], [-3.695, 1.417, 7.904], [-8.278, 1.417, 7.903], [-12.862, 1.417, 7.904], [-8.278, 4.369, 7.904], [-4.748, -3.011, 8.754], [-9.332, -3.011, 8.755], [-0.165, -0.059, 8.755], [-4.748, -0.059, 8.754], [-9.331, -0.059, 8.754], [-4.748, 2.893, 8.754], [-5.572, -1.535, 9.648], [-10.156, -1.535, 9.648], [-0.989, 1.417, 9.648], [-5.572, 1.417, 9.648], [-10.156, 1.417, 9.648], [-5.572, 4.369, 9.648], [-7.855, -3.01, 10.198], [-12.438, -3.01, 10.198], [-3.272, -0.059, 10.198], [-7.855, -0.058, 10.198], [-12.439, -0.059, 10.198], [-7.855, 2.893, 10.198], [-7.013, -1.534, 11.08], [-11.597, -1.535, 11.081], [-2.432, 1.417, 11.083], [-7.013, 1.418, 11.082], [-11.597, 1.417, 11.081], [-7.014, 4.369, 11.081], [-6.044, -3.01, 11.969], [-10.627, -3.01, 11.969], [-1.46, -0.058, 11.969], [-6.044, -0.058, 11.969], [-10.627, -0.058, 11.969], [-6.044, 2.894, 11.969], [-13.79, 0.098, 25.54], [-16.306, -0.321, 25.542], [-7.978, 3.219, 25.562], [-10.503, 2.808, 25.504], [-12.895, 2.442, 25.547], [-15.366, 1.998, 25.38], [-17.799, 1.648, 25.382], [-9.541, 5.106, 25.448], [-12.007, 4.804, 25.49], [-14.422, 4.404, 25.421], [-12.279, -1.892, 25.496], [-14.735, -2.206, 25.419], [-11.068, 7.159, 25.347], [-8.912, 0.908, 25.402], [-11.404, 0.466, 25.5], [-12.461, -0.474, 27.53], [-14.916, -0.865, 27.532], [-6.628, 2.671, 27.489], [-9.114, 2.282, 27.527], [-11.549, 1.888, 27.54], [-14.014, 1.501, 27.54], [-16.449, 1.13, 27.484], [-8.203, 4.648, 27.544], [-10.64, 4.254, 27.522], [-13.09, 3.873, 27.524], [-15.507, 3.456, 27.478], [-13.391, -2.84, 27.485], [-9.716, 6.598, 27.463], [-12.154, 6.252, 27.456], [-10.009, -0.079, 27.488], [-11.123, -1.017, 29.567], [-13.567, -1.411, 29.567], [-5.317, 2.131, 29.567], [-7.762, 1.738, 29.567], [-10.206, 1.344, 29.567], [-12.651, 0.95, 29.567], [-15.095, 0.557, 29.567], [-6.845, 4.099, 29.567], [-9.29, 3.706, 29.567], [-11.734, 3.312, 29.567], [-14.178, 2.918, 29.567], [-16.623, 2.525, 29.567], [-8.373, 6.067, 29.567], [-10.817, 5.674, 29.567], [-13.262, 5.28, 29.567], [-13.771, 0.032, 31.623], [-16.215, -0.361, 31.623], [-7.966, 3.181, 31.623], [-10.41, 2.787, 31.623], [-12.854, 2.394, 31.623], [-15.299, 2.0, 31.623], [-17.743, 1.606, 31.623], [-9.493, 5.149, 31.623], [-11.938, 4.755, 31.623], [-14.382, 4.362, 31.623], [-12.243, -1.936, 31.623], [-14.688, -2.329, 31.623], [-11.021, 7.117, 31.623], [-8.882, 0.819, 31.623], [-11.327, 0.426, 31.623]]}, "notes_on_the_results": {"warnings": ["The energies of rutile's (100) slabs converge slowly with their thickness, and no thicker one was tried under this film."], "why_null": "work_to_part_before_sides_relax_J_per_m2, work_to_part_by_PET_MAD_J_per_m2 and given_back_as_sides_relax_J_per_m2 weren't calculated for the slabs that give the work to part. Values of electron_barrier_with_HSE06_edges_eV and barrier_range_over_the_middle_atoms_eV that aren't known to be sound are left out."}, "run_times": ["search of a film's placings with PET-MAD (132 atoms): 80 s on 16 vCPUs (AMD EPYC).", "r²SCAN+rVV10 relaxation of a slab, 5 runs (60 to 132 atoms): 42 to 559 s each on 16 vCPUs (AMD EPYC, Intel Xeon).", "r²SCAN+rVV10 relaxation of a joined cell (204 atoms): 463 s on 32 vCPUs (AMD EPYC).", "r²SCAN+rVV10 relaxation of a bare slab, 2 runs (144 atoms): 106 to 666 s each on 16 vCPUs (AMD EPYC).", "r²SCAN+rVV10 relaxation of a bare film in the DFT code, 2 runs (60 atoms): 99 to 153 s each on 16 vCPUs (AMD EPYC)."]}